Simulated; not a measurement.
{"formula": "Ba2Pd3SnSb4", "space_group": "P-4m2", "property": "relaxed structure and formation energy", "method": {"name": "r²SCAN+rVV10", "program": "dft"}, "notes": ["A learned potential took the relaxation's first steps, and DFT finished it. No distortion of lower symmetry was looked for, except any that an order of spins or orbitals brings, so the crystal may be unstable against one.", "The values with spin–orbit coupling rest on a further run, with no atom moved. All the others leave it out.", "The hull is built from a list of measured and predicted phases of these elements, in the same method. Most of those were relaxed by a learned potential and then loosely by DFT, which in a few left the potential's cell as it was.", "In our tests the cohesive energies of 22 transition metals missed by 0.4 eV per atom on average, and a compound carries its elements' errors in proportion.", "The states at the Fermi level are averaged over about 0.1 eV.", "A label such as Pd1 counts that element's sites, in the structure's order.", "Our list of phases has no other structure of this formula, so none was compared."], "values": {"formation_energy_eV_per_atom": -0.755, "energy_above_hull_meV_per_atom": 84, "cohesive_energy_eV_per_atom": 4.0, "band_gap_eV": 0.0, "states_at_fermi_level_per_eV_per_atom": 0.33, "unenhanced_sommerfeld_coefficient_mJ_per_K2_per_mol_of_atoms": 0.79, "density_g_per_cm3": 7.74, "volume_Å3_per_atom": 25.73, "magnetic_order": "none", "formation_energy_with_spin_orbit_eV_per_atom": -0.752, "band_gap_with_spin_orbit_eV": 0.0, "states_at_fermi_level_with_spin_orbit_per_eV_per_atom": 0.33, "dimensions_of_bonding": 3, "is_polar": false, "nearest_neighbours_Å": {"Pd–Sb": 2.67, "Sn–Sb": 2.88, "Ba–Sb": 3.59}, "neighbours": {"Ba": "8 Sb (4 at 3.59 and 4 at 3.66 Å), 7 Pd (2 at 3.71, 4 at 3.72 and 1 at 3.87 Å) and 2 Sn at 3.71 Å [1 more Sb at 4.35 Å]", "Pd1": "4 Sb at 2.88 Å, 4 Sn at 3.44 Å and 4 Ba at 3.71 Å", "Pd2": "5 Sb (1 at 2.67 and 4 at 2.72 Å) and 5 Ba (4 at 3.72 and 1 at 3.87 Å)", "Sn": "4 Sb at 2.88 Å, 4 Pd at 3.44 Å and 4 Ba at 3.71 Å", "Sb1 and Sb2": "4 Pd at 2.72 Å, 4 Sb at 3.44 Å and 4 Ba at 3.59 Å", "Sb3": "3 Pd (1 at 2.67 and 2 at 2.88 Å), 2 Sn at 2.88 Å and 4 Ba at 3.66 Å [1 more Ba at 4.35 Å]"}, "lowest_mixture_of_other_formulas": [{"formula": "BaPdSb2", "space_group": "Cmcm", "share_of_atoms": 0.8, "formation_energy_eV_per_atom": -0.915, "structure_is_from": "the Materials Project"}, {"formula": "PdSn", "space_group": "Pnma", "share_of_atoms": 0.2, "formation_energy_eV_per_atom": -0.533, "structure_is_from": "the Materials Project"}], "energy_above_that_mixture_meV_per_atom": 84}, "structure": {"cell": {"a": 4.859, "c": 10.897}, "sites": [["Ba", "2g", 0, 0.5, 0.257], ["Pd", "1a", 0, 0, 0], ["Pd", "2g", 0, 0.5, 0.6121], ["Sn", "1b", 0.5, 0.5, 0], ["Sb", "1c", 0.5, 0.5, 0.5], ["Sb", "1d", 0, 0, 0.5], ["Sb", "2g", 0, 0.5, 0.8574]], "relaxed_in": "r²SCAN+rVV10", "before_relaxation": {"source": "a calculated one from the Alexandria database", "space_group": "P-4m2", "cell": {"a": 4.905, "c": 11.087}, "sites": [["Ba", "2g", 0, 0.5, 0.2575], ["Pd", "1a", 0, 0, 0], ["Pd", "2g", 0, 0.5, 0.6126], ["Sn", "1b", 0.5, 0.5, 0], ["Sb", "1c", 0.5, 0.5, 0.5], ["Sb", "1d", 0, 0, 0.5], ["Sb", "2g", 0, 0.5, 0.8559]]}}, "notes_on_the_results": {"notes": ["The formation energy is relative to bcc Ba, fcc Pd (ferromagnetic in r²SCAN+rVV10, unlike the real metal; the moments lower that metal by about 10 meV per Pd atom), grey Sn and rhombohedral Sb.", "No lower state came from starting with parallel spins."], "on_the_method": {"known_error": "On compounds with a large volume per atom in our tests, it missed measured formation enthalpies by 0.06 eV per atom and volumes by 1.7% on average. Its competing phases and elements may have used any of our builds. Put on one zero, their energies agreed within 0.13 meV per atom in nine of ten, but about one magnetic run in fifty ended in another state."}}, "run_times": {"relaxation_and_ground_state": ["The learned potential PET-MAD, first guess at the structure, which DFT may not use (10 atoms): 10 s on 4 vCPUs (AMD EPYC).", "r²SCAN+rVV10 single point, 5 runs (10 atoms): from 13 s (128 k-points, light settings) to 30 s (384 k-points) on 4 vCPUs, summing to 1.7 min.", "r²SCAN+rVV10 relaxation (10 atoms, 144 k-points, 4 steps): 10 s on 16 vCPUs (AMD EPYC).", "r²SCAN+rVV10 single point with band energies (10 atoms, 192 k-points, bands at 101 k-points): 11 s on 16 vCPUs (AMD EPYC).", "r²SCAN+rVV10 single point with density of states (10 atoms, 72 k-points, 576-point k-mesh for the density of states): 12 s on 16 vCPUs (AMD EPYC).", "r²SCAN+rVV10+SOC single point with density of states (10 atoms, 72 k-points, 576-point k-mesh for the density of states): 33 s on 16 vCPUs (AMD EPYC).", "Together these used 25 vCPU-minutes."]}}